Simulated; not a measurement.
{"material": "amorphous Ge₂₃Sb₂₃Te₅₄", "family": "selector and phase-change alloys", "design": {"base": "Te", "second": "Sb", "second_percent": 23, "third": "Ge", "third_percent": 23, "fourth": null, "fourth_percent": 0}, "nominal_atomic_percent": {"Ge": 23.0, "Sb": 23.0, "Te": 54.0}, "method": "One cell of this glass, which learned potentials quenched from the melt and DFT then relaxed. One cell's values scatter about the glass's. The melts were cooled under a load, which was chosen to bring six trial glasses near their measured densities. So fast a quench leaves more disorder than a real glass has, and the composition may really crystallise or unmix. The cells were relaxed in r²SCAN+rVV10 at one k-point, without spin, first by VASP and then more tightly by our DFT code, which moved this cell's atoms by up to 1.21 Å. The density, the neighbours, the spectrum and HSE06's levels are our DFT code's, of the cells as it left them. The moduli, the formation energy and any dielectric constant are VASP's, of the cells as VASP had left them. A cell counts as relaxed if no force is over 0.15 eV/Å. A learned potential proposes how the ions follow a strain or a field, and directions in which it slides are pinned. That can leave one cell's modulus a fifth too high. The moduli are Voigt's averages, an upper bound. Neighbours are counted within 0.4 Å of the sum of their covalent radii but not across four-membered rings, and their means are over the atoms. The mean bond length averages each kind of bond's median. The formation energy is from the elements' crystals and molecules, whose runs had their own cutoff and k-meshes, with no correction. The electrons' responses are plain r²SCAN's. The spectrum is our DFT code's, of independent electrons on a 2×2×2 mesh, with the empty bands raised by HSE06's shift. Tauc's line is fitted where α is 100,000 to 400,000 per cm. The index is at 1550 nm, from that spectrum alone. The index leaves out the defects' absorption, below the Tauc gap or under 0.25 eV in r²SCAN. A nearly gapless cell's index can be a fifth from the others'. In plain r²SCAN this cell's gap is 0.58 eV at Γ, but 0.36 eV on the spectrum's mesh, so a gap at Γ overstates its band gap.", "check_against_measurements": {"summary": "Against measurements on chalcogenide films and glasses, this method's mean error, and its root-mean-square error in a change, were: density 3% low and 4% (32 cases, and 1 with no value); Young's modulus 14% low and 20% (32 cases); index 7% high and 11% (18 cases); dielectric constant κ 4% high and 24% (8 cases, and 2 with no value); Tauc gap 22% low and 29% (27 cases). Over amorphous materials of all sorts, they were 1% high and 2% for 50 bond lengths, and 1% high and 13% for 53 coordination numbers. Between like materials the Tauc gap did no better than predicting no change. There were too few cases to judge dielectric constant κ. No formation energy or thermal conductivity was compared. The check didn't have our DFT code's relaxation, spectra and levels, so the errors with those are untested.", "properties": {"density": {"bar": "met", "least_change_taken_as_resolved": "10%"}, "Young's modulus": {"bar": "missed, with an error in a change of 20%, against a bar of 13% and 44% for predicting no change", "least_change_taken_as_resolved": "22%"}, "refractive index": {"bar": "missed, with an error in a change of 11%, against a bar of 3.5% and 22% for predicting no change", "least_change_taken_as_resolved": "13%"}, "mean bond length": {"bar": "missed, with an error in a change of 2.7% among films, against a bar of 2% and 22% for predicting no change", "least_change_taken_as_resolved": "4%"}, "mean coordination number": {"bar": "missed, with an error in a change of 13% (15% among films), against a bar of 10% and 69% for predicting no change", "least_change_taken_as_resolved": "17%"}}, "failed": {"Tauc gap, between like materials": "an error in a change of 29%, against a bar of 9% and 24% for predicting no change"}}, "atoms_in_the_cell": {"Ge": 22, "Sb": 22, "Te": 52}, "density_g_per_cm3": 5.682, "youngs_modulus_gpa": null, "mean_coordination": 2.812, "mean_bond_length_angstrom": 2.792, "formation_energy_ev_per_atom": 0.035, "refractive_index": 4.894, "tauc_gap_ev": 0.513, "bulk_modulus_gpa": null, "shear_modulus_gpa": null, "hse06_gap_between_levels_at_gamma_ev": 0.789, "failures": ["It gave no response to a field. As VASP had left it, its gap in r²SCAN is under 0.25 eV, which is too narrow for a finite field."], "structure_from_the_learned_potential": {"cubic_cell_side_angstrom": 14.632, "positions_angstrom": {"Ge": [[9.386, 5.847, 10.412], [2.543, 9.97, 9.541], [2.471, 0.344, 4.393], [6.441, 11.136, 9.837], [11.706, 6.953, 13.533], [9.894, 11.692, 2.658], [11.324, 8.868, 9.738], [2.015, 12.025, 1.039], [5.031, 9.422, 2.277], [0.804, 9.376, 2.884], [1.249, 9.675, 12.985], [4.482, 4.286, 3.616], [4.172, 8.045, 0.48], [1.306, 2.63, 4.827], [13.412, 5.446, 10.682], [6.34, 2.486, 5.647], [12.454, 11.609, 5.909], [13.466, 7.392, 5.924], [11.539, 6.75, 2.717], [13.245, 11.955, 9.722], [8.371, 1.142, 5.914], [10.7, 0.922, 14.009]], "Sb": [[9.682, 13.049, 10.22], [9.32, 5.195, 6.173], [7.445, 0.381, 1.781], [4.612, 2.477, 7.659], [12.504, 3.207, 14.47], [13.66, 14.043, 1.633], [5.872, 10.269, 5.959], [7.755, 4.233, 3.867], [1.382, 11.745, 7.212], [2.986, 4.035, 10.456], [0.353, 4.622, 3.255], [5.315, 9.238, 13.039], [8.418, 7.995, 1.444], [4.754, 2.376, 13.331], [8.995, 13.144, 6.274], [6.421, 8.48, 9.45], [0.695, 3.196, 8.506], [0.524, 14.331, 8.284], [8.042, 8.657, 7.056], [7.502, 3.984, 9.73], [0.197, 2.271, 12.848], [6.973, 0.708, 12.614]], "Te": [[3.129, 10.955, 3.313], [12.209, 13.755, 8.148], [6.508, 12.83, 7.828], [10.37, 4.864, 12.629], [9.792, 8.625, 4.208], [4.887, 1.543, 3.629], [6.829, 10.726, 0.937], [1.617, 7.963, 0.541], [6.564, 5.38, 7.508], [14.235, 11.094, 0.79], [5.895, 7.894, 4.163], [0.365, 5.998, 8.546], [13.412, 5.837, 0.572], [2.636, 4.098, 1.631], [9.546, 5.253, 1.689], [10.691, 9.02, 0.109], [3.071, 8.072, 11.478], [13.359, 2.309, 10.4], [4.073, 12.028, 10.315], [5.499, 4.981, 11.527], [2.994, 4.279, 6.134], [3.132, 1.324, 11.215], [7.914, 2.562, 14.6], [1.806, 14.626, 1.2], [11.493, 11.284, 11.515], [5.237, 5.694, 0.596], [13.009, 14.241, 13.515], [9.967, 10.529, 7.738], [9.366, 13.388, 0.382], [13.179, 2.216, 2.376], [11.278, 13.478, 4.134], [3.25, 11.533, 13.441], [13.27, 8.044, 11.779], [1.272, 7.077, 4.681], [7.223, 6.931, 13.571], [4.065, 8.672, 7.665], [7.739, 11.909, 11.951], [12.19, 5.189, 4.828], [1.274, 4.961, 12.528], [13.847, 2.081, 6.311], [7.551, 12.307, 3.971], [9.432, 1.896, 3.617], [11.329, 6.016, 8.723], [5.088, 14.352, 14.56], [0.681, 12.928, 10.86], [12.486, 9.424, 4.082], [0.208, 12.37, 4.74], [10.0, 1.026, 11.414], [13.887, 9.969, 8.115], [8.984, 8.354, 11.127], [3.308, 0.038, 7.027], [9.856, 2.68, 7.446]]}}, "structure_relaxed_by_dft": {"cubic_cell_side_angstrom": 14.719, "positions_angstrom": {"Ge": [[9.684, 5.558, 10.448], [2.475, 9.227, 9.556], [2.635, 0.386, 4.418], [6.435, 11.25, 9.504], [11.931, 7.003, 13.679], [9.589, 11.727, 3.031], [11.235, 9.025, 9.821], [2.046, 12.059, 0.781], [4.846, 9.542, 2.222], [0.793, 9.056, 2.502], [1.192, 9.913, 12.845], [4.514, 4.452, 3.756], [4.197, 8.093, 0.382], [1.301, 2.607, 4.95], [13.562, 5.4, 10.921], [6.412, 2.843, 5.837], [12.57, 11.969, 5.933], [13.534, 7.801, 5.66], [11.626, 7.001, 2.561], [13.211, 12.011, 9.792], [8.429, 1.453, 6.062], [10.105, 1.286, 14.103]], "Sb": [[9.426, 13.173, 10.267], [9.583, 5.522, 6.255], [7.544, 0.28, 2.138], [4.627, 2.534, 7.81], [12.519, 2.562, 14.398], [13.572, 13.962, 1.457], [5.666, 10.179, 6.072], [7.924, 4.562, 4.012], [1.468, 11.759, 7.067], [3.236, 5.053, 10.502], [0.355, 4.553, 3.269], [5.667, 9.409, 13.296], [8.492, 8.016, 1.384], [4.48, 2.204, 13.199], [8.916, 13.539, 6.466], [6.429, 8.202, 9.21], [0.755, 3.076, 8.638], [0.688, 14.231, 8.34], [8.094, 8.816, 6.915], [7.883, 3.575, 9.714], [0.764, 1.96, 12.554], [6.642, 0.355, 13.192]], "Te": [[2.827, 10.929, 3.201], [12.417, 13.866, 8.067], [6.902, 13.893, 8.698], [10.575, 4.881, 12.794], [10.116, 9.356, 4.389], [5.087, 1.788, 3.77], [6.778, 10.76, 0.89], [1.658, 7.899, 0.11], [6.58, 5.473, 8.02], [14.391, 11.087, 0.147], [5.807, 8.107, 4.134], [0.555, 5.938, 8.848], [13.346, 5.713, 0.783], [2.658, 4.233, 1.728], [9.585, 5.314, 1.67], [10.716, 9.103, 0.015], [3.717, 7.683, 11.435], [13.527, 2.236, 10.497], [3.835, 11.527, 10.067], [5.827, 4.307, 11.853], [2.969, 4.26, 6.213], [3.021, 1.139, 11.033], [7.712, 2.483, 0.15], [1.626, 14.604, 1.189], [11.518, 11.224, 11.592], [5.347, 5.788, 0.689], [12.837, 14.518, 13.511], [9.756, 10.739, 8.11], [9.626, 13.7, 0.547], [13.151, 1.974, 2.347], [11.122, 13.612, 4.271], [3.392, 11.618, 13.26], [13.495, 8.024, 11.906], [1.261, 7.118, 4.487], [7.33, 6.932, 13.702], [3.956, 8.242, 7.458], [7.621, 11.774, 11.895], [12.16, 5.48, 4.772], [1.526, 4.706, 12.723], [13.863, 2.394, 6.473], [7.273, 12.546, 4.334], [9.525, 2.208, 3.774], [11.723, 5.916, 8.887], [5.133, 14.141, 0.673], [0.54, 13.035, 10.955], [12.902, 9.613, 3.632], [0.178, 12.98, 4.833], [9.729, 1.224, 11.463], [14.096, 10.123, 8.095], [8.92, 8.038, 10.978], [3.545, 0.038, 6.96], [10.05, 2.986, 7.539]]}}, "structure_as_vasp_had_left_it": {"cubic_cell_side_angstrom": 14.707, "positions_angstrom": {"Ge": [[9.648, 5.557, 10.374], [2.526, 9.532, 9.524], [2.676, 0.428, 4.402], [6.475, 11.183, 9.518], [11.839, 6.979, 13.613], [9.409, 11.686, 2.899], [11.445, 8.89, 9.809], [1.963, 12.018, 0.791], [4.965, 9.693, 2.184], [0.743, 9.253, 2.688], [1.376, 9.632, 12.836], [4.502, 4.509, 3.779], [4.254, 8.174, 0.427], [1.357, 2.612, 4.988], [13.63, 5.411, 10.921], [6.483, 2.747, 5.768], [12.553, 11.809, 5.944], [13.418, 7.657, 5.853], [11.575, 6.982, 2.58], [13.251, 12.006, 9.783], [8.539, 1.378, 5.963], [10.546, 1.077, 13.989]], "Sb": [[9.506, 13.096, 10.192], [9.629, 5.448, 6.31], [7.519, 0.434, 1.966], [4.702, 2.571, 7.78], [12.559, 3.209, 0.051], [13.48, 13.838, 1.246], [5.728, 10.22, 6.089], [7.983, 4.533, 4.023], [1.507, 11.848, 7.038], [3.11, 3.858, 10.664], [0.356, 4.491, 3.309], [5.359, 9.299, 12.984], [8.388, 8.054, 1.237], [4.701, 2.079, 13.543], [9.034, 13.441, 6.36], [6.411, 8.17, 9.266], [0.645, 3.146, 8.676], [0.666, 14.314, 8.352], [8.109, 8.748, 6.976], [7.726, 3.625, 9.752], [0.08, 2.16, 13.021], [6.919, 0.381, 12.973]], "Te": [[2.916, 11.03, 3.191], [12.414, 13.867, 8.107], [6.995, 13.728, 8.592], [10.574, 4.792, 12.705], [9.797, 9.115, 4.209], [5.042, 1.819, 3.725], [6.898, 10.885, 0.93], [1.687, 7.938, 0.386], [6.607, 5.481, 7.922], [14.279, 11.05, 0.365], [5.802, 8.171, 4.109], [0.49, 6.003, 8.767], [13.483, 5.89, 0.746], [2.673, 4.309, 1.738], [9.596, 5.349, 1.617], [10.727, 9.105, 0.027], [3.316, 7.844, 11.558], [13.317, 2.405, 10.535], [3.967, 11.772, 10.008], [5.711, 4.474, 11.774], [3.0, 4.317, 6.232], [3.046, 1.127, 11.313], [7.704, 2.552, 0.034], [1.527, 14.573, 1.087], [11.556, 11.181, 11.558], [5.415, 5.855, 0.675], [12.781, 14.379, 13.274], [9.938, 10.659, 7.905], [9.468, 13.568, 0.49], [13.47, 2.034, 2.455], [11.157, 13.469, 4.228], [3.337, 11.605, 13.295], [13.482, 8.054, 11.913], [1.145, 7.236, 4.645], [7.289, 6.936, 13.518], [3.991, 8.331, 7.554], [7.697, 11.71, 11.869], [12.15, 5.407, 4.759], [1.371, 4.775, 12.768], [13.855, 2.302, 6.425], [7.216, 12.57, 4.335], [9.584, 2.183, 3.657], [11.729, 5.889, 8.849], [5.063, 14.271, 0.45], [0.622, 13.014, 10.912], [12.562, 9.636, 3.997], [0.118, 12.747, 4.736], [9.655, 1.092, 11.383], [14.126, 10.147, 8.015], [9.043, 8.083, 10.946], [3.544, 0.085, 6.957], [10.069, 2.877, 7.542]]}}, "notes_on_the_results": {"why_null": "Values of youngs_modulus_gpa, bulk_modulus_gpa and shear_modulus_gpa that aren't known to be sound are left out."}, "run_times": ["melt and quench on a learned NEP in LAMMPS, and an anneal on PET-MAD-S 1.6, 6 runs (96 to 104 atoms): 1,016 to 1,507 s each on 4 vCPUs (AMD EPYC).", "r²SCAN+rVV10 relaxation in our DFT code, 6 runs (96 to 104 atoms): 72 to 306 s each on 8 vCPUs (AMD EPYC, Intel Xeon).", "r²SCAN optical spectrum and HSE06 levels in our DFT code, 6 runs (96 to 104 atoms): 137 to 305 s each on 16 vCPUs (AMD EPYC)."]}